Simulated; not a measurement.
{"what": "The passage of one Ti atom through monolayer h-BN with a 21.8° tilt boundary of pentagons and heptagons, with N–N bonds.", "series": ["Metals through monolayer h-BN with a 21.8° tilt boundary of pentagons and heptagons, with N–N bonds (the metal changes)", "Ti through openings in monolayer h-BN (the opening changes)"], "method": "Plane-wave PAW DFT in our DFT code, with a smooth cutoff about 510 eV, Gaussian smearing of 0.01 eV, a dipole correction and a search for lower electronic states at each minimum and top. Structures, and every value that names no other method, are from r²SCAN+rVV10 on Γ alone, at its own lattice constant. The values of HSE06+rVV10, rev-vdW-DF2, RPBE are single points at those structures, and not their own minima or saddles. HSE06's rVV10 has our DFT code's own fitted damping. RPBE has no dispersion. The periodic cell is neutral, with one guest, and the sheet free-standing, with no substrate, metal film or field. Energies are static, with no zero-point or thermal terms, and with collinear spin and no spin–orbit coupling.", "search": "The learned potential PET-MAD-S 1.6 proposed the structures: it dropped the atom on up to ten spots of each face (or of one, where they're alike) and put it at 16 random places in the sheet, all within 2.3 Å of the defect's middle, and relaxed 12 ways through, of which 3 had their minima relaxed in DFT. The minima and tops given here were then relaxed in r²SCAN+rVV10, with every atom free and the cell fixed, the tops by a climbing elastic band. The atom was also dropped into the widest channel in r²SCAN+rVV10 itself. The path is the lowest over all those hops, which may be joined through copies by symmetry. Hops that looked far lower than the highest weren't climbed. No path was tried on which the atom stays behind in place of one of the sheet's, so a lower route may exist. Bands were split at their relaxed dips, which then count as stops.", "lab_check": "The barriers are unchecked, as we found no measured one for a metal's passage through a known opening. Against related measurements, mostly on supported sheets or bulk crystals, r²SCAN+rVV10 missed two of our marks. Taking a top under the free atom's energy plus 0.3 eV as passable, it gave 4 of 5 reported outcomes (3 of them inferred with DFT's help), but not the only one that was blocked, Au at bilayer silica. For K on graphene it gave a binding 46% (0.46 eV) stronger, and a height just over 7% lower, than those on graphite, against marks of 25% and 7%. It met our marks on 6 bond lengths in graphene's holes (1.2% off on average; 4 are EXAFS fits of N-doped carbon powders) and on adatoms' sites and magnetism (5 of 6 right, but not Co's site).", "known_errors": "The search can miss a lower path or minimum. A second one, with other random starts and twice the effort, moved 5 of 58 random cases' barriers by over 0.1 eV: one down by 0.4 eV (53%), and four up by 8 to 14%. Another learned potential led DFT to a barrier over 0.1 eV lower in 2 of 27 (by 4 to 5%), and to such a deeper minimum in 1 of 28 (by 7% of its binding). Cells about twice as large moved 10 barriers by 0.05 eV on average (1.5% of their mean, but 45% of the smallest), and their binding energies by up to 7%, though the cases that depend most on the k-mesh weren't among them. In 4 cases VASP, on the same structures, differed by up to 0.02 eV in the barrier (at most 8%) and up to 0.13 eV in the binding energy (29% of that one).", "definitions": "A minimum counts if the guest has pulled none of the sheet's atoms from its place and lies within 3.1 Å of the defect's axis, or else only where no other was found. A landing is the lowest such one that an atom dropped from that side relaxed into, which can lie within the sheet, or at which the proposed paths stopped at over 0.5 Å from the middle on that side, if the way from there has the same top. A barrier is the path's top over that landing, so it leaves out the energy to get away again afterwards. The binding energy is the free atom's and the empty sheet's, less that of the deepest minimum that counts, which needn't lie on the path. A height is over the sheet's middle plane, as that lies about the atom. The solid metal is hcp Ti.", "empty_sheet": {"cell": "B48N48", "unstrained_lattice_constant_A": 2.499, "faces_are_alike": false, "widest_straight_channel_radius_to_the_nuclei_A": 1.58, "buckling_A": 2.12, "cell_moment_muB": {"r²SCAN+rVV10": 0.0, "HSE06+rVV10": 0.0, "rev-vdW-DF2": 0.0, "RPBE": 0.0}, "highest_filled_and_lowest_empty_level_from_the_upper_vacuum_eV": {"r²SCAN+rVV10": [-5.38, -2.06], "HSE06+rVV10": [-5.95, -1.81]}, "about": "The cell holds two opposed boundaries, 9.7 Å apart, and its sides were relaxed before the guest came. The second has the other element's like bonds, and the levels can be its."}, "free_atom_moment_muB": {"r²SCAN+rVV10": 4.0, "HSE06+rVV10": 2.0, "rev-vdW-DF2": 3.47, "RPBE": 3.67}, "outcome": "A trap lies on the path, out of which the atom has to climb about 3.0 eV in r²SCAN+rVV10, more than the barrier from above. On the way from below the atom meets a trap, out of which it has to climb about 3.0 eV in r²SCAN+rVV10, more than the barrier from that side. The highest hop stays outside the sheet, on one face, so the crossing itself is easier than the barrier.", "energies": {"barrier_from_above_eV": {"HSE06+rVV10": 0.58, "rev-vdW-DF2": 0.75, "RPBE": 0.91}, "binding_energy_eV": {"r²SCAN+rVV10": 3.42, "HSE06+rVV10": 2.96, "rev-vdW-DF2": 3.64, "RPBE": 3.35}, "top_over_the_free_atom_eV": {"HSE06+rVV10": -0.16, "rev-vdW-DF2": -0.25, "RPBE": 0.44}, "top_over_the_deepest_minimum_eV": {"r²SCAN+rVV10": 3.18, "HSE06+rVV10": 2.81, "rev-vdW-DF2": 3.4, "RPBE": 3.8}, "deepest_minimum_over_the_solid_metal_eV": {"r²SCAN+rVV10": 1.45}, "top_over_the_solid_metal_eV": {"r²SCAN+rVV10": 4.64}, "deepest_minimum_over_an_adatom_on_the_perfect_sheet_eV": {"r²SCAN+rVV10": -2.59, "HSE06+rVV10": -2.27, "rev-vdW-DF2": -2.73, "RPBE": -2.98}, "top_over_an_adatom_on_the_perfect_sheet_eV": {"HSE06+rVV10": 0.54, "rev-vdW-DF2": 0.67, "RPBE": 0.81}}, "landing_from_above": {"height_A": 2.06, "nearest_neighbours_A": {"N": [2.46, 2.48, 2.52], "B": [2.5, 2.52, 2.53]}, "guest_hirshfeld_moment_muB": 3.22, "guest_bader_charge_e": 0.38, "largest_move_of_a_sheet_atom_A": 0.09, "cell_moment_muB": {"r²SCAN+rVV10": 4.0, "HSE06+rVV10": 4.0, "rev-vdW-DF2": 4.0, "RPBE": 4.0}, "highest_filled_and_lowest_empty_level_from_the_upper_vacuum_eV": {"r²SCAN+rVV10": [-3.2, -2.34], "HSE06+rVV10": [-3.44, -2.11]}}, "landing_from_below": {"height_A": -2.11, "nearest_neighbours_A": {"N": [2.39, 2.4], "B": [2.45, 2.58, 2.64]}, "guest_hirshfeld_moment_muB": 3.22, "guest_bader_charge_e": 0.4, "largest_move_of_a_sheet_atom_A": 0.06, "cell_moment_muB": {"r²SCAN+rVV10": 4.0, "HSE06+rVV10": 4.0, "rev-vdW-DF2": 4.0, "RPBE": 4.0}, "highest_filled_and_lowest_empty_level_from_the_upper_vacuum_eV": {"r²SCAN+rVV10": [-2.95, -2.05], "HSE06+rVV10": [-3.19, -1.81]}}, "deepest_minimum": {"height_A": 1.59, "nearest_neighbours_A": {"N": [1.91, 1.91], "B": [2.37, 2.54, 2.54]}, "guest_hirshfeld_moment_muB": 1.64, "guest_bader_charge_e": 1.33, "sheet_bonds_opened": ["N–N from 1.43 to 2.51 Å"], "largest_move_of_a_sheet_atom_A": 2.75, "cell_moment_muB": {"r²SCAN+rVV10": 2.0, "HSE06+rVV10": 2.0, "rev-vdW-DF2": 2.0, "RPBE": 2.0}, "highest_filled_and_lowest_empty_level_from_the_upper_vacuum_eV": {"r²SCAN+rVV10": [-3.82, -2.12], "HSE06+rVV10": [-4.28, -1.96]}}, "top_of_the_path": {"nearest_neighbours_A": {"N": [2.41, 2.44], "B": [2.41, 2.58]}, "guest_hirshfeld_moment_muB": 3.25, "guest_bader_charge_e": 0.39, "largest_move_of_a_sheet_atom_A": 1.46, "cell_moment_muB": {"r²SCAN+rVV10": 4.0, "HSE06+rVV10": 4.0, "rev-vdW-DF2": 4.0, "RPBE": 4.0}, "highest_filled_and_lowest_empty_level_from_the_upper_vacuum_eV": {"r²SCAN+rVV10": [-3.2, -2.24], "HSE06+rVV10": [-3.54, -2.0]}, "energy_of_bending_the_sheet_alone_eV": 0.71}, "path": {"about": "From above to below, in r²SCAN+rVV10. Energies count from the landing from above, and the images' include the smearing's entropy.", "steps": [{"minimum_eV": 0.0, "height_A": 2.06, "nearest_neighbours_A": {"N": [2.46, 2.48, 2.52], "B": [2.5, 2.52, 2.53]}}, {"hop": "climbed", "top_eV": 0.17, "images_height_A": [2.06, 2.1, 2.2, 2.33, 2.35, 2.35, 2.32, 2.23, 2.18], "images_eV": [0.0, 0.02, 0.08, 0.16, 0.17, 0.16, 0.14, 0.09, 0.07], "images_cell_moment_muB": [4.0, 4.0, 4.0, 4.0, 4.0, 4.0, 4.0, 4.0, 4.0]}, {"minimum_eV": 0.07, "height_A": 2.18, "nearest_neighbours_A": {"B": [2.41], "N": [2.48, 2.48]}}, {"hop": "climbed", "top_eV": 0.65, "images_height_A": [2.18, 2.23, 2.17, 2.17, 2.13], "images_eV": [0.07, 0.39, 0.65, 0.36, 0.04], "images_cell_moment_muB": [4.0, 4.0, 4.0, 4.0, 4.0]}, {"minimum_eV": 0.02, "height_A": 2.12, "nearest_neighbours_A": {"N": [2.38, 2.4], "B": [2.4, 2.58]}}, {"hop": "climbed", "top_eV": 0.46, "images_height_A": [2.12, 2.34, 2.26, 2.49, 2.53, 2.26, 2.28, 1.96, 1.59], "images_eV": [0.02, 0.18, 0.13, 0.28, 0.29, 0.13, 0.46, -2.3, -2.53], "images_cell_moment_muB": [4.0, 4.0, 4.0, 4.0, 4.0, 4.0, 4.0, 2.0, 2.0]}, {"minimum_eV": -2.53, "height_A": 1.59, "nearest_neighbours_A": {"N": [1.91, 1.91], "B": [2.37, 2.54, 2.54]}}, {"hop": "climbed", "top_eV": -1.37, "images_height_A": [1.59, 1.2, 1.2, 1.13, 0.96, 0.85, 0.8], "images_eV": [-2.53, -2.03, -1.96, -1.73, -1.45, -1.37, -1.37], "images_cell_moment_muB": [2.0, 0.0, 0.0, 0.0, 0.0, 0.0, 0.0]}, {"minimum_eV": -1.37, "height_A": 0.8, "nearest_neighbours_A": {"N": [1.91, 1.98, 1.98, 2.47], "B": [2.12, 2.27, 2.51]}}, {"hop": "climbed", "top_eV": -0.67, "images_height_A": [0.8, 0.69, -0.25, -1.22, -1.21, -1.27, -1.57], "images_eV": [-1.37, -1.36, -0.67, -1.47, -1.58, -1.95, -2.48], "images_cell_moment_muB": [0.0, 0.0, 0.0, 0.0, 0.0, 0.0, 2.0]}, {"minimum_eV": -2.53, "height_A": -1.59, "nearest_neighbours_A": {"N": [1.92, 1.92], "B": [2.36, 2.54, 2.54]}}, {"hop": "climbed", "top_eV": 0.46, "images_height_A": [-1.59, -1.59, -1.95, -2.28, -2.3, -2.25, -2.11], "images_eV": [-2.53, -2.53, -1.89, 0.46, 0.16, 0.12, 0.03], "images_cell_moment_muB": [2.0, 2.0, 2.0, 4.0, 4.0, 4.0, 4.0]}, {"minimum_eV": 0.02, "height_A": -2.12, "nearest_neighbours_A": {"N": [2.39, 2.39], "B": [2.41, 2.56]}}, {"hop": "climbed", "top_eV": 0.12, "images_height_A": [-2.11, -2.16, -2.27, -2.27, -2.11], "images_eV": [0.02, 0.06, 0.12, 0.07, -0.02], "images_cell_moment_muB": [4.0, 4.0, 4.0, 4.0, 4.0]}, {"minimum_eV": -0.02, "height_A": -2.11, "nearest_neighbours_A": {"N": [2.39, 2.4], "B": [2.45, 2.58, 2.64]}}], "crosses_this_far_from_the_axis_A": 0.3, "higher_paths_tops_eV": [0.87, 0.87]}, "structures": {"about": "Cartesian positions in Å, from r²SCAN+rVV10, of the guest and of 24 of the sheet's atoms about its way.", "cell": [[13.253, 0.0, 0.0], [0.0, 19.338, 0.0], [0.0, 0.0, 14.0]], "empty": ["N -3.33 2.40 -0.68", "B -2.83 1.11 -0.91", "N -1.46 0.71 -0.86", "N 0.97 1.36 -0.62", "B -0.44 1.68 -0.63", "N -0.94 3.06 -0.43", "B 1.88 2.52 -0.53", "B 3.79 -1.11 -0.91", "B -2.35 -3.40 -0.40", "N 3.30 2.40 -0.68", "N -0.94 -3.06 -0.43", "N 2.93 0.00 -1.04", "B 3.79 1.11 -0.91", "B -0.01 -4.13 -0.19", "N -1.46 -0.71 -0.86", "B -0.44 -1.68 -0.63", "N 0.97 -1.36 -0.62", "B 1.54 0.00 -0.78", "N 1.41 -3.86 -0.24", "B 1.88 -2.52 -0.53", "N 3.30 -2.40 -0.68", "N -3.33 -2.40 -0.68", "B -2.83 -1.11 -0.91", "N -3.70 0.00 -1.04"], "landing_from_above": ["Ti 0.50 -2.37 1.55", "N -3.33 2.40 -0.69", "B -2.84 1.11 -0.95", "N -1.47 0.72 -0.93", "N 0.96 1.36 -0.63", "B -0.45 1.68 -0.66", "N -0.94 3.06 -0.44", "B 1.87 2.52 -0.52", "B 3.80 -1.11 -0.95", "B -2.36 -3.40 -0.38", "N 3.30 2.39 -0.66", "N -0.94 -3.05 -0.42", "N 2.93 0.00 -1.05", "B 3.80 1.11 -0.90", "B -0.01 -4.14 -0.17", "N -1.47 -0.70 -0.95", "B -0.46 -1.66 -0.65", "N 0.97 -1.36 -0.64", "B 1.54 0.01 -0.79", "N 1.41 -3.85 -0.23", "B 1.90 -2.52 -0.56", "N 3.32 -2.41 -0.75", "N -3.32 -2.39 -0.68", "B -2.84 -1.10 -0.96", "N -3.70 0.00 -1.08"], "landing_from_below": ["Ti 1.99 -1.33 -2.82", "N -3.33 2.40 -0.67", "B -2.83 1.11 -0.91", "N -1.46 0.72 -0.86", "N 0.96 1.38 -0.63", "B -0.45 1.69 -0.64", "N -0.94 3.06 -0.43", "B 1.87 2.53 -0.54", "B 3.81 -1.11 -0.93", "B -2.35 -3.41 -0.41", "N 3.30 2.40 -0.70", "N -0.94 -3.06 -0.45", "N 2.93 0.00 -1.08", "B 3.80 1.11 -0.94", "B -0.01 -4.14 -0.18", "N -1.46 -0.71 -0.87", "B -0.45 -1.69 -0.66", "N 0.97 -1.36 -0.64", "B 1.51 0.02 -0.83", "N 1.40 -3.86 -0.22", "B 1.87 -2.54 -0.55", "N 3.30 -2.40 -0.70", "N -3.32 -2.40 -0.69", "B -2.83 -1.11 -0.92", "N -3.70 0.00 -1.04"], "deepest_minimum": ["Ti -0.28 0.00 2.68", "N -3.32 2.37 0.69", "B -2.81 1.21 1.36", "N -1.45 1.25 1.83", "N 0.90 1.43 0.94", "B -0.51 1.93 1.03", "N -0.95 3.13 0.37", "B 1.86 2.55 0.66", "B 3.78 -1.11 1.00", "B -2.37 -3.40 0.33", "N 3.29 2.40 0.76", "N -0.95 -3.13 0.38", "N 2.92 0.00 1.17", "B 3.78 1.11 1.00", "B 0.00 -4.16 0.09", "N -1.45 -1.25 1.84", "B -0.51 -1.93 1.03", "N 0.90 -1.43 0.94", "B 1.49 0.00 1.10", "N 1.40 -3.87 0.26", "B 1.86 -2.55 0.67", "N 3.29 -2.40 0.77", "N -3.32 -2.37 0.69", "B -2.81 -1.21 1.36", "N -3.62 0.00 1.37"], "top_of_the_path": ["Ti 0.14 -1.31 1.98", "N -3.32 2.32 0.50", "B -2.83 1.02 0.47", "N -1.46 0.65 0.34", "N 0.97 1.33 0.29", "B -0.44 1.64 0.34", "N -0.94 3.02 0.43", "B 1.88 2.47 0.48", "B 3.79 -1.11 -0.07", "B -2.35 -3.37 -0.68", "N 3.30 2.31 0.63", "N -0.95 -3.02 -0.69", "N 2.94 -0.09 0.34", "B 3.80 1.01 0.51", "B -0.01 -4.11 -0.83", "N -1.44 -0.78 0.19", "B -0.45 -1.70 -0.33", "N 0.96 -1.35 -0.29", "B 1.52 -0.05 0.20", "N 1.40 -3.82 -0.84", "B 1.88 -2.49 -0.56", "N 3.30 -2.34 -0.54", "N -3.32 -2.37 -0.37", "B -2.83 -1.16 0.12", "N -3.69 -0.09 0.42"]}, "run_times": ["relaxation with r²SCAN+rVV10 in our DFT code (2 atoms): 4 s on 8 vCPUs (AMD EPYC).", "starting structures, relaxed by the learned potential PET-MAD-S 1.6 (96 atoms): 104 s on 4 vCPUs (AMD EPYC).", "relaxation with r²SCAN+rVV10 in our DFT code (96 atoms): 42 s on 16 vCPUs (AMD EPYC).", "r²SCAN+rVV10 relaxations in our DFT code, with searches for lower electronic states, 27 runs (96 to 97 atoms): 32 to 767 s each on 16 vCPUs (AMD EPYC, Intel Xeon).", "a search for resting places and paths, by the learned potential PET-MAD-S 1.6 (97 atoms): 2,887 s on 8 vCPUs (AMD EPYC).", "r²SCAN+rVV10 climbing elastic band in our DFT code, with a search for lower electronic states at its top, 11 runs (97 atoms): 1,019 to 3,408 s each on 16 vCPUs (AMD EPYC, Intel Xeon, Intel Xeon 6975P-C).", "single points in our DFT code, with searches for lower electronic states, by r²SCAN+rVV10, rev-vdW-DF2, RPBE, 6 runs (1 to 97 atoms): 68 to 836 s each on 16 vCPUs (AMD EPYC, Intel Xeon).", "HSE06+rVV10 single point in our DFT code, started from r²SCAN+rVV10's, with searches for lower electronic states, 4 runs (97 atoms): 336 to 1,183 s each on 16 vCPUs (AMD EPYC, Intel Xeon).", "single points in our DFT code, with searches for lower electronic states, by r²SCAN+rVV10 (96 atoms): 81 s on 16 vCPUs (Intel Xeon).", "HSE06+rVV10 single point in our DFT code, started from r²SCAN+rVV10's, with searches for lower electronic states (1 atoms): 19 s on one H100.", "r²SCAN+rVV10 single points of the free atom in our DFT code, from 2 starts of its spin, with searches for lower electronic states (1 atoms): 123 s on 8 vCPUs (AMD EPYC).", "rev-vdW-DF2 single points of the free atom in our DFT code, from 2 starts of its spin, with searches for lower electronic states (1 atoms): 105 s on 8 vCPUs (Intel Xeon).", "RPBE single points of the free atom in our DFT code, from 2 starts of its spin, with searches for lower electronic states (1 atoms): 50 s on 8 vCPUs (AMD EPYC).", "HSE06+rVV10 single points of the free atom in our DFT code, from 2 starts of its spin, with searches for lower electronic states (1 atoms): 210 s on 8 vCPUs (AMD EPYC).", "HSE06+rVV10 single point in our DFT code, started from r²SCAN+rVV10's, with searches for lower electronic states (96 atoms): 18 s on one H200.", "r²SCAN+rVV10 relaxation of the solid metal in our DFT code (2 atoms): 12 s on 8 vCPUs (AMD EPYC)."]}